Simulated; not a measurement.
{"formula": "Ti2TaZn", "space_group": "P4/mmm", "property": "Bader charges", "method": {"name": "r²SCAN, with Bader's analysis of the density", "program": "our DFT code", "known_error": "In our tests on over 100 crystals, our DFT code's and VASP's mean charges of an element differed by 0.01 e in the median, and by about 0.3 e at most, in perchlorates, where our DFT code's match a calculation with all the electrons."}, "notes": ["A Bader charge is not an oxidation state: in a salt it's usually smaller, and in an alloy it also counts how the atoms share the space.", "Our own script averages the atoms' charges, and gives any maximum of the density on a bond between two like atoms of a non-metal or metalloid to those atoms.", "Electrons between the atoms, as in an electride, count as an atom's unless the density has a maximum there.", "The values leave out spin–orbit coupling.", "The remaining notes are on the crystal's structure and ground state.", "r²SCAN can give a metal moments that are too large, or that the real one lacks, and can choose the wrong order."], "values": {"mean_charges_e": {"Ti": 0.93, "Ta": -0.87, "Zn": -0.98}, "mean_basin_volumes_Å3": {"Ti": 12.3, "Ta": 23.1, "Zn": 19.4}}, "structure": {"cell": {"a": 3.29, "c": 6.203}, "sites": [["Ti", "2g", 0, 0, 0.2535], ["Ta", "1c", 0.5, 0.5, 0], ["Zn", "1d", 0.5, 0.5, 0.5]], "relaxed_in": "r²SCAN", "starting_structure": "a calculated one from the Alexandria database"}, "ground_state": {"method": "r²SCAN", "program": "our DFT code", "energy_above_hull_meV_per_atom": 41, "magnetic_order": "antiferromagnetic"}, "run_times": {"this_property": ["Our DFT code, r²SCAN single point with Bader charges (8 atoms, 1,728 k-points, spin-polarised): 26 s on 16 vCPUs (AMD EPYC)."]}}